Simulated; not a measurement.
{"series": "Core levels after adsorption of HfI4 on hydroxylated amorphous oxides", "what_changes": "the oxide", "about": "These values are gathered from the members' own records, and the series may have further members that aren't given here. A pair of members is compared in the methods that have both. The methods disagree on it if two put it in opposite orders, each by more than any stated margin, and it's otherwise too close to tell if one is within that margin. Signs are counted likewise. A percentage is null where the mean size is within the margin. Agreement between methods doesn't show that they're right.", "quantities": [{"quantity": "Hf 4f7/2 binding energy from the clean face's vacuum level, in eV", "methods_and_checks": ["Plane-wave PAW DFT in VASP 6.6.1, as the difference of total energies with and without a core hole, corrected on a surface for the hole's periodic images. Each functional takes the same structure, which r²SCAN+rVV10 in our DFT code relaxed, mostly from a learned potential's proposal. Each element's binding energies are tied to one measured line, so the functionals' agreement on their size shows little, and it's their changes between members that test them. The runs have a frozen core, and on our test molecules r²SCAN's 2p shifts of Al, Si, P and S were on average 6 to 7% larger than all-electron PySCF's, by up to 0.6 eV, and some metals' were off by as large a share or more. A small shift whose initial- and final-state parts nearly cancel can be off by a larger one. A member with unlike atoms of an element gives the sort that its note names. Unless the quantity names an element, that atom can be of another element from one member to the next, as the one that binds comes first. Outside metals each face has its own zero, its vacuum level, so a change of binding energy between faces includes that of their potentials, and spectra wouldn't show it as it stands. Members can differ in their site and coverage, and their own records have the known errors."], "members": [{"member": "amorphous Al₂O₃ with 7.2 OH per nm²", "note": "4f7/2 of Hf in HfI4, bonded to 4 I, and to 3 O of the surface; its own record has a doubt; its sort is unchecked against measurements", "r²SCAN": 21.8, "HSE06": 21.85, "PBEsol": 21.42}, {"member": "amorphous SiO₂ with 4.1 OH per nm²", "note": "4f7/2 of Hf in HfI4, bonded to 4 I, and to 2 O of the surface; its sort is unchecked against measurements", "r²SCAN": 22.34, "HSE06": 22.4, "PBEsol": 21.92}, {"member": "amorphous HfO₂ with 6.7 OH per nm²", "note": "4f7/2 of Hf in HfI4, bonded to 4 I, and to 2 O of the surface; its sort is unchecked against measurements", "r²SCAN": 21.39, "HSE06": 21.46, "PBEsol": 20.98}], "agreement": {"margin": 0.1, "all methods": {"on_each_member's_sign": {"agree": 3, "disagree": 0}, "on_each_pair's_order": {"agree": 3, "disagree": 0}}, "HSE06 against r²SCAN": {"on_each_member's_sign": {"agree": 3, "disagree": 0}, "on_each_pair's_order": {"agree": 3, "disagree": 0}, "mean_difference": 0.06, "mean_absolute_difference_as_percent_of_the_mean_size": 0.3, "mean_absolute_difference_in_changes_between_members_as_percent_of_their_mean_size": 2.1}, "PBEsol against r²SCAN": {"on_each_member's_sign": {"agree": 3, "disagree": 0}, "on_each_pair's_order": {"agree": 3, "disagree": 0}, "mean_difference": -0.403, "mean_absolute_difference_as_percent_of_the_mean_size": 1.8, "mean_absolute_difference_in_changes_between_members_as_percent_of_their_mean_size": 4.2}}}, {"quantity": "shift from free HfI4's Hf bonded to 4 I, in eV", "methods_and_checks": ["Plane-wave PAW DFT in VASP 6.6.1, as the difference of total energies with and without a core hole, corrected on a surface for the hole's periodic images. Each functional takes the same structure, which r²SCAN+rVV10 in our DFT code relaxed, mostly from a learned potential's proposal. Each element's binding energies are tied to one measured line, so the functionals' agreement on their size shows little, and it's their changes between members that test them. The runs have a frozen core, and on our test molecules r²SCAN's 2p shifts of Al, Si, P and S were on average 6 to 7% larger than all-electron PySCF's, by up to 0.6 eV, and some metals' were off by as large a share or more. A small shift whose initial- and final-state parts nearly cancel can be off by a larger one. A member with unlike atoms of an element gives the sort that its note names. Unless the quantity names an element, that atom can be of another element from one member to the next, as the one that binds comes first. Outside metals each face has its own zero, its vacuum level, so a change of binding energy between faces includes that of their potentials, and spectra wouldn't show it as it stands. Members can differ in their site and coverage, and their own records have the known errors."], "members": [{"member": "amorphous Al₂O₃ with 7.2 OH per nm²", "note": "4f7/2 of Hf in HfI4, bonded to 4 I, and to 3 O of the surface; counted from free HfI4's Hf bonded to 4 I; its own record has a doubt; its sort is unchecked against measurements", "r²SCAN": -1.49, "HSE06": -1.49, "PBEsol": -1.53}, {"member": "amorphous SiO₂ with 4.1 OH per nm²", "note": "4f7/2 of Hf in HfI4, bonded to 4 I, and to 2 O of the surface; counted from free HfI4's Hf bonded to 4 I; its sort is unchecked against measurements", "r²SCAN": -0.95, "HSE06": -0.94, "PBEsol": -1.04}, {"member": "amorphous HfO₂ with 6.7 OH per nm²", "note": "4f7/2 of Hf in HfI4, bonded to 4 I, and to 2 O of the surface; counted from free HfI4's Hf bonded to 4 I; its sort is unchecked against measurements", "r²SCAN": -1.9, "HSE06": -1.88, "PBEsol": -1.98}], "agreement": {"margin": 0.1, "all methods": {"on_each_member's_sign": {"agree": 3, "disagree": 0}, "on_each_pair's_order": {"agree": 3, "disagree": 0}}, "HSE06 against r²SCAN": {"on_each_member's_sign": {"agree": 3, "disagree": 0}, "on_each_pair's_order": {"agree": 3, "disagree": 0}, "mean_difference": 0.01, "mean_absolute_difference_as_percent_of_the_mean_size": 0.7, "mean_absolute_difference_in_changes_between_members_as_percent_of_their_mean_size": 2.1}, "PBEsol against r²SCAN": {"on_each_member's_sign": {"agree": 3, "disagree": 0}, "on_each_pair's_order": {"agree": 3, "disagree": 0}, "mean_difference": -0.07, "mean_absolute_difference_as_percent_of_the_mean_size": 4.8, "mean_absolute_difference_in_changes_between_members_as_percent_of_their_mean_size": 5.3}}}, {"quantity": "I 3d5/2 binding energy from the clean face's vacuum level, in eV", "methods_and_checks": ["Plane-wave PAW DFT in VASP 6.6.1, as the difference of total energies with and without a core hole, corrected on a surface for the hole's periodic images. Each functional takes the same structure, which r²SCAN+rVV10 in our DFT code relaxed, mostly from a learned potential's proposal. Each element's binding energies are tied to one measured line, so the functionals' agreement on their size shows little, and it's their changes between members that test them. The runs have a frozen core, and on our test molecules r²SCAN's 2p shifts of Al, Si, P and S were on average 6 to 7% larger than all-electron PySCF's, by up to 0.6 eV, and some metals' were off by as large a share or more. A small shift whose initial- and final-state parts nearly cancel can be off by a larger one. A member with unlike atoms of an element gives the sort that its note names. Unless the quantity names an element, that atom can be of another element from one member to the next, as the one that binds comes first. Outside metals each face has its own zero, its vacuum level, so a change of binding energy between faces includes that of their potentials, and spectra wouldn't show it as it stands. Members can differ in their site and coverage, and their own records have the known errors."], "members": [{"member": "amorphous Al₂O₃ with 7.2 OH per nm²", "note": "3d5/2 of I in HfI4, bonded to Hf, and to Al of the surface; its own record has a doubt; its sort is unchecked against measurements", "r²SCAN": 623.96, "HSE06": 624.0, "PBEsol": 624.01}, {"member": "amorphous SiO₂ with 4.1 OH per nm²", "note": "3d5/2 of I in HfI4, bonded to Hf; the mean of 2 at 624.20 and 2 at 624.72 in r²SCAN; its sort is unchecked against measurements", "r²SCAN": 624.46, "HSE06": 624.49, "PBEsol": 624.47}, {"member": "amorphous HfO₂ with 6.7 OH per nm²", "note": "3d5/2 of I in HfI4, bonded to Hf, and to Hf of the surface; its sort is unchecked against measurements", "r²SCAN": 623.56, "HSE06": 623.61, "PBEsol": 623.59}], "agreement": {"margin": 0.1, "all methods": {"on_each_member's_sign": {"agree": 3, "disagree": 0}, "on_each_pair's_order": {"agree": 3, "disagree": 0}}, "HSE06 against r²SCAN": {"on_each_member's_sign": {"agree": 3, "disagree": 0}, "on_each_pair's_order": {"agree": 3, "disagree": 0}, "mean_difference": 0.04, "mean_absolute_difference_as_percent_of_the_mean_size": 0.0, "mean_absolute_difference_in_changes_between_members_as_percent_of_their_mean_size": 2.2}, "PBEsol against r²SCAN": {"on_each_member's_sign": {"agree": 3, "disagree": 0}, "on_each_pair's_order": {"agree": 3, "disagree": 0}, "mean_difference": 0.03, "mean_absolute_difference_as_percent_of_the_mean_size": 0.0, "mean_absolute_difference_in_changes_between_members_as_percent_of_their_mean_size": 4.4}}}, {"quantity": "shift from free HfI4's I bonded to Hf, in eV", "methods_and_checks": ["Plane-wave PAW DFT in VASP 6.6.1, as the difference of total energies with and without a core hole, corrected on a surface for the hole's periodic images. Each functional takes the same structure, which r²SCAN+rVV10 in our DFT code relaxed, mostly from a learned potential's proposal. Each element's binding energies are tied to one measured line, so the functionals' agreement on their size shows little, and it's their changes between members that test them. The runs have a frozen core, and on our test molecules r²SCAN's 2p shifts of Al, Si, P and S were on average 6 to 7% larger than all-electron PySCF's, by up to 0.6 eV, and some metals' were off by as large a share or more. A small shift whose initial- and final-state parts nearly cancel can be off by a larger one. A member with unlike atoms of an element gives the sort that its note names. Unless the quantity names an element, that atom can be of another element from one member to the next, as the one that binds comes first. Outside metals each face has its own zero, its vacuum level, so a change of binding energy between faces includes that of their potentials, and spectra wouldn't show it as it stands. Members can differ in their site and coverage, and their own records have the known errors."], "members": [{"member": "amorphous Al₂O₃ with 7.2 OH per nm²", "note": "3d5/2 of I in HfI4, bonded to Hf, and to Al of the surface; counted from free HfI4's I bonded to Hf; its own record has a doubt; its sort is unchecked against measurements", "r²SCAN": -2.34, "HSE06": -2.35, "PBEsol": -2.31}, {"member": "amorphous SiO₂ with 4.1 OH per nm²", "note": "3d5/2 of I in HfI4, bonded to Hf; the mean of 2 at -2.10 and 2 at -1.58 in r²SCAN; counted from free HfI4's I bonded to Hf; its sort is unchecked against measurements", "r²SCAN": -1.84, "HSE06": -1.85, "PBEsol": -1.85}, {"member": "amorphous HfO₂ with 6.7 OH per nm²", "note": "3d5/2 of I in HfI4, bonded to Hf, and to Hf of the surface; counted from free HfI4's I bonded to Hf; its sort is unchecked against measurements", "r²SCAN": -2.74, "HSE06": -2.73, "PBEsol": -2.73}], "agreement": {"margin": 0.1, "all methods": {"on_each_member's_sign": {"agree": 3, "disagree": 0}, "on_each_pair's_order": {"agree": 3, "disagree": 0}}, "HSE06 against r²SCAN": {"on_each_member's_sign": {"agree": 3, "disagree": 0}, "on_each_pair's_order": {"agree": 3, "disagree": 0}, "mean_difference": -0.00333, "mean_absolute_difference_as_percent_of_the_mean_size": 0.4, "mean_absolute_difference_in_changes_between_members_as_percent_of_their_mean_size": 2.2}, "PBEsol against r²SCAN": {"on_each_member's_sign": {"agree": 3, "disagree": 0}, "on_each_pair's_order": {"agree": 3, "disagree": 0}, "mean_difference": 0.01, "mean_absolute_difference_as_percent_of_the_mean_size": 0.7, "mean_absolute_difference_in_changes_between_members_as_percent_of_their_mean_size": 4.4}}}, {"quantity": "shift from the substrate's own line, of a surface atom that the species has changed, in eV", "methods_and_checks": ["Plane-wave PAW DFT in VASP 6.6.1, as the difference of total energies with and without a core hole, corrected on a surface for the hole's periodic images. Each functional takes the same structure, which r²SCAN+rVV10 in our DFT code relaxed, mostly from a learned potential's proposal. Each element's binding energies are tied to one measured line, so the functionals' agreement on their size shows little, and it's their changes between members that test them. The runs have a frozen core, and on our test molecules r²SCAN's 2p shifts of Al, Si, P and S were on average 6 to 7% larger than all-electron PySCF's, by up to 0.6 eV, and some metals' were off by as large a share or more. A small shift whose initial- and final-state parts nearly cancel can be off by a larger one. A member with unlike atoms of an element gives the sort that its note names. Unless the quantity names an element, that atom can be of another element from one member to the next, as the one that binds comes first. Outside metals each face has its own zero, its vacuum level, so a change of binding energy between faces includes that of their potentials, and spectra wouldn't show it as it stands. Members can differ in their site and coverage, and their own records have the known errors."], "members": [{"member": "amorphous Al₂O₃ with 7.2 OH per nm²", "note": "1s of surface O bonded to 3 Al, and to Hf of the species; its own record has a doubt; its sort is unchecked against measurements", "r²SCAN": -0.13, "HSE06": -0.11, "PBEsol": -0.08}, {"member": "amorphous SiO₂ with 4.1 OH per nm²", "note": "1s of surface O bonded to H and Si, and to Hf of the species; its sort is unchecked against measurements", "r²SCAN": 0.37, "HSE06": 0.41, "PBEsol": 0.31}, {"member": "amorphous HfO₂ with 6.7 OH per nm²", "note": "4f7/2 of surface Hf bonded to 6 O, and to I of the species; its sort is unchecked against measurements", "r²SCAN": 0.4, "HSE06": 0.44, "PBEsol": 0.34}], "agreement": {"margin": 0.1, "all methods": {"on_each_member's_sign": {"agree": 2, "disagree": 0, "too_close_to_tell": 1}, "on_each_pair's_order": {"agree": 2, "disagree": 0, "too_close_to_tell": 1}}, "HSE06 against r²SCAN": {"on_each_member's_sign": {"agree": 3, "disagree": 0}, "on_each_pair's_order": {"agree": 2, "disagree": 0, "too_close_to_tell": 1}, "mean_difference": 0.0333, "mean_absolute_difference_as_percent_of_the_mean_size": 11.1, "mean_absolute_difference_in_changes_between_members_as_percent_of_their_mean_size": 3.8}, "PBEsol against r²SCAN": {"on_each_member's_sign": {"agree": 2, "disagree": 0, "too_close_to_tell": 1}, "on_each_pair's_order": {"agree": 2, "disagree": 0, "too_close_to_tell": 1}, "mean_difference": -0.0233, "mean_absolute_difference_as_percent_of_the_mean_size": 18.9, "mean_absolute_difference_in_changes_between_members_as_percent_of_their_mean_size": 20.8}}}]}